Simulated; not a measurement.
{"formula": "Ag3AsSe4", "space_group": "Pmn2_1", "property": "refractive index and optical absorption", "method": {"name": "r²SCAN+rVV10 by independent particles, moved to HSE06's gap, without excitons, local fields, phonons or spin–orbit coupling", "program": "dft", "known_error": "In our tests on 54 crystals with direct gaps over 1.2 eV, it missed the refractive index measured below the gap by 3% on average, while Abbe numbers were about a quarter too high, and absorption near the edge was often only half the measured."}, "notes": ["The onsets share the error of HSE06's gap. In our tests on 80 compounds of Cu or Ag, HSE06 missed the measured gap by 0.35 eV on average, and was usually too narrow.", "The remaining notes are on the crystal's structure and ground state.", "r²SCAN+rVV10 puts Cu's and Ag's filled d levels too high, so such a compound's gap is typically 0.6 to 1.1 eV too narrow, and can close."], "caution": "Some of these results are doubtful; see the notes after them.", "structure": {"cell": {"a": 7.97, "b": 7.41, "c": 6.663}, "sites": [["Ag", "2a", 0, 0.1628, 0], ["Ag", "4b", 0.2002, 0.2793, 0.3707], ["As", "2a", 0, 0.7996, 0.3997], ["Se", "2a", 0, 0.0755, 0.576], ["Se", "2a", 0, 0.8135, 0.0469], ["Se", "4b", 0.2354, 0.6293, 0.4984]], "relaxed_in": "r²SCAN+rVV10", "starting_structure": "a calculated one from the Alexandria database"}, "values": {"refractive_index_at_long_wavelengths": 3.1, "electronic_permittivity": 9.63, "refractive_index_at_589_nm": 3.66, "refractive_index_at_589_nm_by_polarisation": {"along a": 3.14, "along b": 3.87, "along c": 3.94}, "birefringence_at_long_wavelengths": 0.08, "birefringence_at_589_nm": 0.802, "abbe_number": null, "onset_of_direct_absorption_at_1_per_μm_eV": 1.04, "onset_above_band_gap_eV": 0.12, "onset_of_direct_absorption_at_10_per_μm_eV": 1.88, "direct_absorption_at_589_nm_per_μm": 21, "efficiency_of_an_ideal_solar_cell_0.5_μm_thick_by_direct_absorption_percent": 26.5}, "ground_state": {"method": "r²SCAN+rVV10", "program": "dft", "energy_above_hull_meV_per_atom": 39, "magnetic_order": "none"}, "notes_on_the_results": {"notes": ["Every transition is moved up by 0.56 eV, which makes the least direct gap 0.97 eV, as in HSE06. The band gap in HSE06 is 0.92 eV, and without phonons nothing is absorbed between the two.", "The transition across r²SCAN+rVV10's least direct gap, at Γ, is allowed: its Kane energy 2|p|²/m is 1.01 eV, as a mean over polarisations (3.0 along a, 0.00 along b and 0.00 along c).", "Some polarisation reaches 1 per μm at 0.98 eV, and at 1.40 eV all of them do, a spread of 0.42 eV. By axis, it is first reached at 0.98 eV along a, 1.40 eV along b and 1.32 eV along c.", "Up to 8 eV, the mean ε₂, smoothed, has peaks of 8.3 at 2.3 eV, 8.5 at 3.6 eV and 7.0 at 7.3 eV.", "Light of 589 nm lies above the direct gap, so the index there is the real part of a complex one, which we haven't tested and which can change fast with the wavelength. The mean index doesn't rise from 656 nm to 486, where it is 3.63 and 2.92, so it has no Abbe number.", "Sunlight (AM1.5G) offers 52.0 mA/cm² above the band gap of 0.92 eV, of which a film 500 nm thick on a mirror, with no reflection at its front, absorbs 45.6. With only the radiative loss of a perfect absorber with that gap, a film's efficiency would be 26.5%. That is as uncertain as the absorption near the edge.", "The shift exceeds the gap that it corrects, so the strength of the absorption near the edge is uncertain. Local fields, which are strong in a molecule or a molecular ion, would lower the index most along its bonds, and can halve the birefringence.", "The remaining notes are on the crystal's structure and ground state.", "The crystal's relaxation moved far from the starting structure.", "An estimate puts this formula's other structure higher. It rests on a stored DFT result in the DFT code's r²SCAN, shifted by a fit to the scale of the DFT code's r²SCAN+rVV10. Only the shift depends on a structure that a learned potential relaxed."]}, "run_times": {"this_property": ["HSE06 single point with band energies (16 atoms, 54 k-points, bands at 7 k-points): 73 s on 16 vCPUs (AMD EPYC).", "HSE06 single point (16 atoms, 54 k-points): 2.9 min on 16 vCPUs (AMD EPYC).", "r²SCAN+rVV10 single point with independent-particle optics (16 atoms, 96 k-points, 72 empty bands): 34 min on 4 vCPUs (AMD EPYC).", "r²SCAN+rVV10 single point with independent-particle optics (16 atoms, 96 k-points, 1 k-point for the optics, 21 empty bands): 29 s on 16 vCPUs (AMD EPYC).", "Together these used 3.5 vCPU-hours."]}}